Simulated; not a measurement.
{"formula": "TaRh6In5", "space_group": "Cmmm", "property": "plasma frequency and Fermi velocity", "method": {"name": "r²SCAN", "program": "The DFT code and BoltzTraP2 26.3.1", "known_error": "In our tests on 28 metals, its plasma frequencies missed the measured ones by 13% in the median and were mostly too high, most of all in the magnets Fe and FeSn, at 1.7 and 2.6 times the measured."}, "notes": ["BoltzTraP2 interpolated the bands from 1134 irreducible k-points. The sums over the Fermi surface are at 300 K, without spin–orbit coupling. The plasma frequency is Drude's, unscreened. All electrons are taken to have one mean free path λ, which isn't calculated. Correlations that make electrons heavier are left out."], "values": {"plasma_frequency_eV": 3.85, "rms_fermi_velocity_1e5_m_per_s": 5.27, "resistivity_times_mean_free_path_1e-16_ohm_m2": 18.2, "lowest_plasma_frequency_eV": 2.42, "highest_plasma_frequency_eV": 5.33, "resistivity_times_mean_free_path_along_best_axis_1e-16_ohm_m2": 9.86, "resistivity_times_mean_free_path_along_worst_axis_1e-16_ohm_m2": 41.5}, "structure": {"cell": {"a": 4.355, "b": 13.026, "c": 6.934}, "sites": [["Ta", "2a", 0, 0, 0], ["Rh", "4l", 0, 0.5, 0.2335], ["Rh", "8n", 0, 0.1625, 0.244], ["In", "2d", 0, 0, 0.5], ["In", "4i", 0, 0.3319, 0], ["In", "4j", 0, 0.3352, 0.5]], "relaxed_in": "r²SCAN", "starting_structure": "a calculated one from the Alexandria database"}, "ground_state": {"method": "r²SCAN", "program": "dft", "energy_above_hull_meV_per_atom": 3, "magnetic_order": "none"}, "notes_on_the_results": {"notes": ["The plasma frequency is 5.33 eV along c, 3.19 along a and 2.42 along b, with a root mean square of 3.85. On their own k-mesh, these sums have 0.33 states per eV and atom at the Fermi level.", "The resistivity times λ is 9.86 × 10⁻¹⁶ Ω m² along c, 25.4 along a and 41.5 along b, with a harmonic mean of 18.2."]}, "run_times": {"this_property": ["r²SCAN single point with band energies, 7 runs (12 atoms, 216 k-points): from 10 s (bands at 83 k-points) to 37 s (bands at 1,134 k-points) on 16 vCPUs (AMD EPYC), summing to 2.6 min.", "BoltzTraP2, band interpolation and Boltzmann transport, 4 runs (12 atoms, 6 bands): from 5 s (83 irreducible k-points) to 8 s (1,134 irreducible k-points) on 4 vCPUs (AMD EPYC), summing to 23 s.", "Together these used 44 vCPU-minutes."]}}